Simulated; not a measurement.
{"formula": "Sr2InRhO6", "space_group": "Fm-3m", "property": "relaxed structure and formation energy", "method": {"name": "r²SCAN", "program": "dft", "known_error": "On oxides and halides in our tests, it missed measured formation enthalpies by 0.07 eV per atom and volumes by 1% on average. Its competing phases and elements may have used any of our builds. Put on one zero, their energies agreed within 0.13 meV per atom in nine of ten, but about one magnetic run in fifty ended in another state."}, "notes": ["A learned potential took the relaxation's first steps, and DFT finished it. No distortion of lower symmetry was looked for, except any that an order of spins or orbitals brings, so the crystal may be unstable against one.", "The hull is built from a list of measured and predicted phases of these elements, in the same method. Most of those were relaxed by a learned potential and then loosely by DFT, which in a few left the potential's cell as it was.", "In our tests the cohesive energies of 22 transition metals missed by 0.4 eV per atom on average, and a compound carries its elements' errors in proportion.", "The states at the Fermi level are averaged over about 0.1 eV.", "Our list of phases has no other structure of this formula, so none was compared.", "Without a U, r²SCAN can turn an insulating oxide or halide with moments into a metal.", "The calculation leaves out spin–orbit coupling, which is strong on Rh, and can change or remove the moments, and with them the order and any gap.", "r²SCAN can give a metal moments that are too large, or that the real one lacks, and can choose the wrong order."], "caution": "Some of these results are doubtful; see the notes after them.", "values": {"formation_energy_eV_per_atom": -1.988, "energy_above_hull_meV_per_atom": 37, "cohesive_energy_eV_per_atom": 4.84, "band_gap_eV": 0.0, "states_at_fermi_level_per_eV_per_atom": 0.41, "unenhanced_sommerfeld_coefficient_mJ_per_K2_per_mol_of_atoms": 0.97, "density_g_per_cm3": 6.2, "volume_Å3_per_atom": 13.1, "magnetic_order": "ferromagnetic", "kind_of_order_is_decided_in_this_method": true, "net_moment_μB_per_formula_unit": 2.0, "dimensions_of_bonding": 3, "is_polar": false, "nearest_neighbours_Å": {"Rh–O": 1.94, "In–O": 2.09, "Sr–O": 2.85}, "neighbours": {"Sr": "12 O at 2.85 Å [SrO₁₂ cuboctahedron]", "In": "6 O at 2.09 Å [InO₆ octahedron]", "Rh": "6 O at 1.94 Å [RhO₆ octahedron]", "O": "1 Rh at 1.94 Å, 1 In at 2.09 Å (Rh–O–In 180°) and 4 Sr at 2.85 Å"}, "shortest_distances_of_other_pairs_Å": {"Sr–In": 3.49, "Sr–Rh": 3.49}, "lowest_mixture_of_other_formulas": [{"formula": "SrRhO3", "space_group": "Cmcm", "share_of_atoms": 0.5, "formation_energy_eV_per_atom": -1.853, "structure_is_by_analogy": true}, {"formula": "SrIn2O4", "space_group": "Pnma", "share_of_atoms": 0.35, "formation_energy_eV_per_atom": -2.242, "structure_is_from": "the Materials Project"}, {"formula": "SrO2", "space_group": "C2/c", "share_of_atoms": 0.15, "formation_energy_eV_per_atom": -2.097, "structure_is_from": "OQMD"}], "energy_above_that_mixture_meV_per_atom": 37}, "structure": {"cell": {"a": 8.062}, "sites": [["Sr", "8c", 0.25, 0.25, 0.25], ["In", "4a", 0, 0, 0], ["Rh", "4b", 0.5, 0.5, 0.5], ["O", "24e", 0.2598, 0, 0]], "relaxed_in": "r²SCAN", "before_relaxation": {"source": "a calculated one from the Alexandria database", "space_group": "Fm-3m", "cell": {"a": 8.174}, "sites": [["Sr", "8c", 0.25, 0.25, 0.25], ["In", "4a", 0, 0, 0], ["Rh", "4b", 0.5, 0.5, 0.5], ["O", "24e", 0.259, 0, 0]]}}, "notes_on_the_results": {"notes": ["Through its 12 O, Sr shares faces with 6 Sr, 4 In and 4 Rh, and corners with 12 Sr. Through its 6 O, In shares faces with 8 Sr, and corners with 6 Rh. Through its 6 O, Rh shares faces with 8 Sr, and corners with 6 In.", "The formation energy is relative to fcc Sr (ferromagnetic in r²SCAN, unlike the real metal; the moments lower that metal by about 8 meV per Sr atom), tetragonal In, fcc Rh and O₂ molecules.", "The SrO₂ in the mixture lies 9 meV per atom below a measured form, which is in space group I4/mmm (COD 1010114).", "The Rh ions lie on a symmetry axis and, by a rough count from the net moment, may have their d level partly filled. Uniform strains that split it led to no clearly lower state, but no run started from a Jahn–Teller distortion that alternates from ion to ion. So r²SCAN could have missed a gap that needs such a distortion, or an order of the orbitals or charges."]}, "run_times": {"relaxation_and_ground_state": ["The learned potential PET-MAD, first guess at the structure, which DFT may not use (10 atoms): 10 s on 4 vCPUs (AMD EPYC).", "r²SCAN single point, 13 runs: from 6 s (10 atoms, 5×5×5 k-mesh, light settings) to 18 s (20 atoms, 108 k-points, spin-polarised, light settings) on 4 vCPUs (Intel Xeon), summing to 2.3 min.", "r²SCAN single point, 4 runs (spin-polarised): from 18 s (40 atoms, 64 k-points, light settings) to 45 s (40 atoms, 256 k-points) on 16 vCPUs (Intel Xeon), summing to 1.9 min.", "r²SCAN relaxation, 4 runs (spin-polarised): from 7 s (10 atoms, 7×7×7 k-mesh, 4 steps) to 75 s (40 atoms, 256 k-points, 5 steps) on 16 vCPUs (Intel Xeon), summing to 2.5 min.", "r²SCAN single point with band energies (10 atoms, 1,024 k-points, bands at 72 k-points, spin-polarised): 9 s on 16 vCPUs (Intel Xeon).", "r²SCAN single point with band energies (10 atoms, 1,024 k-points, bands at 3 k-points, spin-polarised): 20 s on 4 vCPUs (Intel Xeon).", "Together these used 83 vCPU-minutes."]}}